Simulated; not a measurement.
{"formula": "C6H2BrF3", "space_group": "Pc", "property": "Bader charges", "method": {"name": "r²SCAN+rVV10, with Bader's analysis of the density", "program": "our DFT code", "known_error": "In our tests on over 100 crystals, our DFT code's and VASP's mean charges of an element differed by 0.01 e in the median, and by about 0.3 e at most, in perchlorates, where our DFT code's match a calculation with all the electrons."}, "notes": ["Sites are numbered by element in the order of the structure's list, and are given only where an element's atoms differ by 0.05 e or more.", "A Bader charge is not an oxidation state: in a salt it's usually smaller, and in an alloy it also counts how the atoms share the space.", "Our own script averages the atoms' charges, and gives any maximum of the density on a bond between two like atoms of a non-metal or metalloid to those atoms.", "The remaining notes are on the crystal's structure and ground state.", "In a crystal of molecules, the gap in r²SCAN+rVV10 was typically 35 to 45% narrower than by G₀W₀ in our tests."], "structure": {"cell": {"a": 5.912, "b": 3.798, "c": 13.401, "beta": 97.59}, "sites": [["C", "2a", 0, 0.0709, 0], ["C", "2a", 0.0195, 0.1251, 0.8989], ["C", "2a", 0.1659, 0.176, 0.0767], ["C", "2a", 0.2162, 0.2921, 0.8767], ["C", "2a", 0.3574, 0.3391, 0.0491], ["C", "2a", 0.3881, 0.4013, 0.9501], ["H", "2a", 0.1452, 0.1298, 0.1545], ["H", "2a", 0.5383, 0.4679, 0.4302], ["Br", "2a", 0.796, 0.9675, 0.7963], ["F", "2a", 0.2409, 0.3493, 0.7801], ["F", "2a", 0.5215, 0.4425, 0.122], ["F", "2a", 0.8147, 0.0929, 0.5244]], "relaxed_in": "r²SCAN+rVV10", "starting_structure": "a measured one from the Crystallography Open Database"}, "values": {"mean_charges_e": {"C": 0.29, "H": 0.13, "Br": 0.02, "F": -0.69}, "charges_of_unlike_sites_e": {"C1": 0.56, "C2": -0.02, "C3": 0.07, "C4": 0.55, "C5": 0.53, "C6": 0.07}, "mean_basin_volumes_Å3": {"C": 9.4, "H": 5.7, "Br": 33.3, "F": 15.6}}, "ground_state": {"method": "r²SCAN+rVV10", "program": "our DFT code", "energy_above_hull_meV_per_atom": 290, "magnetic_order": "none"}, "notes_on_the_results": {"notes": ["The remaining notes are on the crystal's structure and ground state.", "Its volume ends 5% smaller than in the measured structure from which it began. The calculation leaves out thermal and zero-point expansion."]}, "run_times": {"this_property": ["Our DFT code, r²SCAN+rVV10 single point with Bader charges (24 atoms, 120 k-points): 18 s on 16 vCPUs (AMD EPYC)."]}}